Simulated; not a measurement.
{"material": "MgAu", "structure_type": "space group Pm-3m", "space_group": "Pm-3m (221)", "method": "Plane-wave PAW DFT, on a perfect, fully ordered crystal. r²SCAN, PBEsol and RPBE each relaxed it at 0 K within its space group, and searched its primitive cell for a lower electronic or magnetic state. Each keeps its own lattice. The main method is r²SCAN, whose lattice and moments any further method takes, with no such search. Spin–orbit coupling is left out unless it's named. The linearised Boltzmann equation was solved with harmonic phonons and their couplings from density-functional perturbation theory. It leaves out thermal expansion, anharmonicity, defects, and scattering by other electrons or by spins. A mean resistivity is that of the mean conductivity. A mean free path is the Fermi surface's ρλ over the resistivity, unless it's weighted by the current.", "lab_check": "This method missed its lab check. At room temperature the main method differed from the measured phonon-limited resistivities of 10 compounds by a factor of 1.6 on average (7 too low). Studies of one compound can differ by 70%. It differed from 16 less certain values, most of which include defects' resistance, by a factor of 1.9 on average (15 too low).", "conventional_cell_by_method": {"r²SCAN": {"a_A": 3.2705}, "PBEsol": {"a_A": 3.2582}, "RPBE": {"a_A": 3.3419}}, "primitive_cell_in_r²SCAN": {"vectors_A": [[3.2705, 0.0, 0.0], [0.0, 3.2705, 0.0], [0.0, 0.0, 3.2705]], "fractional_sites": [["Mg", 0.0, 0.0, 0.0], ["Au", 0.5, 0.5, 0.5]]}, "by_method": {"r²SCAN": {"resistivity_uohm_cm": {"295 K": 5.73, "373 K": 7.3, "673 K": 13.3}, "at_295_K": {"mean_free_path_nm": 15.3, "current_weighted_mean_free_path_nm": 16.4}, "on_the_0_K_Fermi_surface": {"electron_phonon_coupling": 0.393, "transport_coupling": 0.43, "log_mean_phonon_meV": 8.11, "squared_plasma_energy_eV2": 81.1}}, "PBEsol": {"resistivity_uohm_cm": {"295 K": 5.58, "373 K": 7.1, "673 K": 12.9}, "at_295_K": {"mean_free_path_nm": 15.6, "current_weighted_mean_free_path_nm": 16.9}, "on_the_0_K_Fermi_surface": {"electron_phonon_coupling": 0.37, "transport_coupling": 0.406, "log_mean_phonon_meV": 7.96, "squared_plasma_energy_eV2": 78.0}}, "RPBE": {"resistivity_uohm_cm": {"295 K": 6.1, "373 K": 7.76, "673 K": 14.1}, "at_295_K": {"mean_free_path_nm": 14.9, "current_weighted_mean_free_path_nm": 15.5}, "on_the_0_K_Fermi_surface": {"electron_phonon_coupling": 0.386, "transport_coupling": 0.401, "log_mean_phonon_meV": 7.96, "squared_plasma_energy_eV2": 73.6}}, "r²SCAN with spin–orbit coupling": {"resistivity_uohm_cm": {"295 K": 7.04, "373 K": 8.96, "673 K": 16.3}, "at_295_K": {"mean_free_path_nm": 12.8, "current_weighted_mean_free_path_nm": 13.7}, "on_the_0_K_Fermi_surface": {"electron_phonon_coupling": 0.45, "transport_coupling": 0.506, "log_mean_phonon_meV": 7.51, "squared_plasma_energy_eV2": 76.7}}}, "mean_resistivity_at_295_K": {"range_across_methods_as_percent_of_their_mean": 24.0, "over_copper's_in_the_same_functional": {"r²SCAN": 3.46, "PBEsol": 3.44, "RPBE": 3.27, "r²SCAN with spin–orbit coupling": 4.25}}, "convergence_in_r²SCAN_at_295_K": {"meshes": {"electrons": [20, 20, 20], "phonons": [4, 4, 4], "scattering": [20, 20, 20]}, "compared_with": {"electrons": [30, 30, 30], "phonons": [6, 6, 6], "scattering": [28, 28, 28]}, "largest_change_of_the_resistivity_along_an_axis_percent": 0.3}, "run_times": ["r²SCAN relaxation of the crystal, with a search for lower electronic states, in the DFT code (2 atoms): 19 s on 32 vCPUs (AMD EPYC 9755).", "PBEsol relaxation of the crystal, with a search for lower electronic states, in the DFT code (2 atoms): 25 s on 32 vCPUs (Intel Xeon).", "RPBE relaxation of the crystal, with a search for lower electronic states, in the DFT code (2 atoms): 10 s on 32 vCPUs (AMD EPYC).", "r²SCAN phonons and phonon-limited resistivity, in the DFT code, 2 runs (2 atoms): 135 to 180 s each on 32 vCPUs (Intel Xeon).", "PBEsol phonons and phonon-limited resistivity, in the DFT code, 2 runs (2 atoms): 98 to 186 s each on 32 vCPUs (Intel Xeon).", "RPBE phonons and phonon-limited resistivity, in the DFT code, 2 runs (2 atoms): 60 to 63 s each on 32 vCPUs (Intel Xeon).", "r²SCAN with spin–orbit coupling phonons and phonon-limited resistivity, in the DFT code, 2 runs (2 atoms): 314 to 1,009 s each on 32 vCPUs (AMD EPYC, Intel Xeon).", "r²SCAN phonons and phonon-limited resistivity, in the DFT code (2 atoms): 52 s on one H100."]}